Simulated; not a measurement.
{"formula": "CuMnO2", "space_group": "C2/m", "property": "the gap and the moments in a hybrid functional", "method": {"name": "a hybrid functional, starting from the crystal as relaxed in r²SCAN+U (U = 1.7 eV on Mn)", "program": "dft", "settings": {"hybrid": "r2SCANh"}, "run_in": "r²SCANh", "as_run": ["The DFT code calculated the crystal as relaxed in r²SCAN+U, with no atom moved and in its magnetic order, in r²SCANh, which has 10% exact exchange at every range, with the rest of exchange and correlation from r²SCAN."], "in_general": "Bands and any moments are made self-consistent in the hybrid from the ground state's magnetic order, with atoms held and without spin–orbit coupling. The less a crystal screens, the more exact exchange it needs. In our tests against 125 nonmagnetic solids' measured gaps, HSE06 was mostly nearer where PBE0 gave under 5 eV, which averaged 0.5 too wide. PBE0 was nearer above. Beyond 6.5 eV both fell short. The DFT code gives the levels and the moments, and our own scripts find the band edges among them."}, "notes": ["The DFT code calculated the crystal as relaxed in r²SCAN+U, with no atom moved and in its magnetic order, in r²SCANh, which has 10% exact exchange at every range, with the rest of exchange and correlation from r²SCAN."], "structure": {"cell": {"a": 5.617, "b": 2.895, "c": 5.87, "beta": 103.99}, "sites": [["Cu", "2a", 0, 0, 0], ["Mn", "2d", 0, 0.5, 0.5], ["O", "4i", 0.0937, 0, 0.3197]], "relaxed_in": "r²SCAN+U (U = 1.7 eV on Mn)", "starting_structure": "a calculated one from the Materials Project"}, "values": {"band_gap_by_r²SCANh_in_eV": 1.53}, "notes_on_the_results": {"notes": ["Band gap (r²SCANh): 1.53 eV, indirect. The least direct gap is 1.92 eV. That is in the zone of the magnetic cell, which is twice as large as the crystal's primitive cell and folds its bands. r²SCAN+U's own gap is 0.75 eV, and its least direct gap is 1.12 eV.", "Moments in r²SCANh: Mn 3.35 (3.39 before) μB, with a net moment of 0.00 μB per formula unit."]}, "run_times": {"this_calculation": ["r²SCANh single point (8 atoms, 72 k-points, spin-polarised): 9 s on 16 vCPUs (AMD EPYC).", "r²SCANh single point with band energies (8 atoms, 72 k-points, bands at 8 k-points, spin-polarised): 17 s on 16 vCPUs (AMD EPYC).", "Together these used 6.9 vCPU-minutes."]}}